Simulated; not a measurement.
{"formula": "LaPdAlSi2", "space_group": "I-4m2", "property": "electric field gradients and quadrupole couplings", "method": {"name": "r²SCAN", "program": "our DFT code", "known_error": "In our tests on 74 crystals, 83 quadrupole couplings of various elements lay typically 10% from the measured ones, and within 25% four times in five, though small ones can be far off."}, "notes": ["The gradients are for atoms at rest. Vzz is the tensor's principal value of largest size. A coupling is the size of eQVzz/h, for the isotope's tabulated quadrupole moment Q (Stone, IAEA, INDC(NDS)-0833, 2021).", "The gradient at Pd is what is left of large parts that cancel. In our repeats of gradients over 0.3 × 10²¹ V/m² that passed our other checks, our DFT code's and VASP's sizes differed by over a quarter at 3 of 36 sites of Pd and 12 of 55 of Pt."], "caution": "Some of these results are doubtful; see the notes after them.", "structure": {"cell": {"a": 4.186, "c": 10.477}, "sites": [["La", "2a", 0, 0, 0], ["Pd", "2c", 0, 0.5, 0.25], ["Al", "2d", 0, 0.5, 0.75], ["Si", "4e", 0, 0, 0.3852]], "relaxed_in": "r²SCAN", "starting_structure": "a calculated one from the Alexandria database"}, "values": {"sites": {"La": {"Vzz_1e21_V_per_m2": 2.22, "asymmetry": 0.0, "isotope": "139La", "quadrupole_coupling_size_MHz": 11.1, "highest_NQR_line_MHz": 2.37}, "Pd": {"Vzz_1e21_V_per_m2": -2.61, "asymmetry": 0.0, "isotope": "105Pd", "quadrupole_coupling_size_MHz": 41.7, "highest_NQR_line_MHz": 12.5}, "Al": {"Vzz_1e21_V_per_m2": -1.5, "asymmetry": 0.0, "Vzz_axis": "along c", "isotope": "27Al", "quadrupole_coupling_size_MHz": 5.3, "highest_NQR_line_MHz": 1.59}, "Si": {"Vzz_1e21_V_per_m2": 2.67, "asymmetry": 0.35}}}, "ground_state": {"method": "r²SCAN", "program": "our DFT code", "energy_above_hull_meV_per_atom": 16, "magnetic_order": "none"}, "notes_on_the_results": {"notes": ["By Löwdin's projections, Al's p orbital along the axis of Vzz holds 0.75 electrons, and the two across it 0.70 each on average. These counts move charge from anions to cations, so they compare only between sites with like neighbours, and to about 0.03 electron. In our tests an imbalance of under 0.2 electron followed the gradient poorly.", "At La, Pd and Si, a coarser mesh of k-points may change the gradient by up to a quarter, or by 0.04 × 10²¹ V/m² where it is small."]}, "run_times": {"this_property": ["Our DFT code, r²SCAN single point with electric field gradients, 2 runs (5 atoms): 20 s (2,025 k-points) and 32 s (4,608 k-points) on 4 vCPUs (AMD EPYC).", "Our DFT code, r²SCAN single point (5 atoms, 972 k-points): 15 s on 4 vCPUs (AMD EPYC).", "Together these used 4.5 vCPU-minutes."]}}